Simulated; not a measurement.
{"series": "The I2 stacking fault on (0 0 0 1) in hcp Co(1−x)W(x)", "what_changes": "the composition", "about": "These values are gathered from the members' own records, and the series may have further members that aren't given here. A pair of members is compared in the methods that have both. The methods disagree on it if two put it in opposite orders, each by more than any stated margin, and it's otherwise too close to tell if one is within that margin. Signs are counted likewise. A percentage is null where the mean size is within the margin. Agreement between methods doesn't show that they're right.", "quantities": [{"quantity": "the fault's energy, in mJ/m²", "methods_and_checks": ["The changes from the pure host missed their check against six measured alloys, of Cu, Ag, Ni and Ge. All fell, as measured, but five fell too far, and the median error was 91% (19 mJ/m²). In Cu that can take the energy below zero, where the measured ones stay positive. The one semiconductor was GeSi, whose measured change is within its own error. Real alloys needn't be random."], "members": [{"member": "x = 0"}, {"member": "x = 0.083"}]}]}